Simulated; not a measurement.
{"material": "amorphous SiO₂/largely crystalline HfO₂ with an oxide layer of 50% Dy and 50% Ti", "family": "dipole layers between amorphous silica and largely crystalline hafnia", "design": {"dopant": "Dy", "codopant": "Ti", "share": 50}, "added_cations_1e14_per_cm2": {"Dy": 3.63, "Ti": 3.63}, "method": "Learned potentials made this structure. NEP89 quenched the two films, and PET-MAD relaxed them, and then, with every mass set to 25 u, melted the middle of the stack at 5000 K, held it at 3200 K for 4.5 ps, cooled it to 1400 K in 9 ps and then to 100 K, and relaxed it. r²SCAN in our DFT code at 500 eV (PAW, Γ point, dipole correction) then relaxed it for up to 12 steps, towards 0.12 eV/Å. Atoms tagged 0 stayed where the potentials put them, and those tagged 2 moved as one body. The undoped stacks' and crystalline oxides' values were calculated beforehand in our DFT code, with the same PAW files. A threshold shift is the vacuum step of a blank, which is the same stack with a layer of HfO₂, less this stack's. The learned potential is poor for open 4f shells, so it melted Y in place of Dy, and only the DFT relaxation tells the two apart. There Dy is trivalent, with its 4f electrons held in the core, so their levels are left out of the gap.", "check_against_measurements": "This method missed its check: for six elements, differences between mean shifts were 0.32 V off, where 0.25 was allowed and predicting no change gives 0.44. That supports a large change's direction, and not its size. The other quantities are unchecked. Measured with Dy alone, in other stacks: about −0.25 V from a 1 nm cap, of which an unknown share reached the interface (Van Elshocht et al., Journal of Vacuum Science and Technology B 27, 209, 2009). Measured with Ti alone, in other stacks: about +0.25 V for 1 nm of its oxide (Maeng et al., Applied Physics Letters 96, 082905, 2010).", "limits": "There is no silicon channel, gate metal or fixed charge, and the layer was put at the interface by hand. The potentials have no explicit long-range electrostatics. PET-MAD's energies favour large dipoles more than r²SCAN's do, so it probably exaggerates differences between layers. The slab's free faces can set its gap. The melt's height is fixed by an assumed volume for each oxide, which the added thickness mostly repeats.", "note": "This is one small glass. Its step scatters from glass to glass by 0.6 to 1.2 V, depending on the layer, so only the mean of many is a prediction. A state's shares are as our DFT code divides it among the atoms, and another division would give other shares.", "caution": "Some of these results are doubtful; see the notes after them.", "zero_of_the_shifts": "The blank only adds HfO₂ to HfO₂, which should shift nothing, yet its vacuum step lies 0.26 ± 0.05 V from that of the stack with no layer, for an unknown cause. So the zero of these shifts is unsure by about that much, and those from the blank were mostly more negative than the measured ones. This layer's mean shift is negative from the blank and positive from the stack with no layer, so the calculation doesn't show which way it moves a threshold.", "threshold_shift_of_all_cells_V": {"mean": -0.219, "standard_error": 0.068, "cells": 127, "mean_from_the_stack_with_no_layer": 0.053}, "r2SCAN": {"vacuum_step_hafnia_less_silica_eV": -1.144, "slab_gap_eV": 3.363, "highest_filled_state_shares": {"O": 0.95, "Si": 0.01, "Hf": 0.02, "Dy": 0.02, "Ti": 0.01}, "lowest_empty_state_shares": {"O": 0.21, "Si": 0.0, "Hf": 0.04, "Dy": 0.0, "Ti": 0.74}, "threshold_shift_V": 0.377, "largest_force_left_eV_per_angstrom": 0.083, "dopants": {"Dy": {"effective_coordination_number": 5.71, "oxygen_bond_angstrom": 2.304, "share_of_its_oxygens_on_Si": 0.23, "share_of_its_oxygens_on_Hf": 0.73}, "Ti": {"effective_coordination_number": 4.33, "oxygen_bond_angstrom": 1.89, "share_of_its_oxygens_on_Si": 0.21, "share_of_its_oxygens_on_Hf": 0.74}}, "Si_O_Si_bridges": 41, "oxygens_on_one_Si": 14, "O_O_bonds": 0}, "structure_from_the_learned_potentials": {"cell_angstrom": [10.5, 10.5, 29.0], "elements": "O Si Si O O Si Si O O Si O O O O O O Si Si O O O O O Si O O O O O Si O O Si Si Si O O O O O Si O Si O O Si O Si O O O O O O Si Si Si O Si O Si O O O O O Si Si Si O O O O O Hf O O O O O Hf O Hf O Hf O O O O Hf O O O O O Hf O Hf Hf O Hf O O Hf Hf O O O O Hf O O Hf O O Hf Hf O Hf Hf O Hf Hf O O O Hf O O O O Hf O Hf O O Hf Hf O O O O O O Dy O O Ti Ti O Dy O O O O O Dy O O O O O Dy Ti O Ti", "tags": "1000100101101101111100110000111110100111001011001001100111001011001001112222122121212212112222211222212112121122122112121111112121122112221111111111111111111111111111", "positions_angstrom": [[0.202, 3.883, 10.045], [0.858, 0.258, 6.563], [0.683, 7.931, 6.215], [0.767, 7.976, 7.845], [8.614, 3.473, 13.538], [5.648, 7.048, 6.47], [1.409, 3.101, 6.628], [3.781, 5.474, 12.563], [6.904, 7.275, 5.417], [0.99, 0.64, 11.972], [10.4, 9.779, 12.144], [8.52, 2.298, 8.091], [4.09, 2.275, 13.144], [5.606, 0.501, 11.781], [2.857, 6.079, 7.935], [2.484, 0.03, 12.102], [4.29, 6.886, 11.902], [5.565, 1.761, 12.858], [8.407, 7.961, 11.38], [2.146, 8.397, 9.688], [10.346, 3.455, 6.37], [1.143, 9.414, 5.681], [0.61, 1.7, 13.102], [9.208, 9.371, 11.072], [4.306, 6.373, 5.814], [8.108, 4.556, 6.869], [7.948, 8.412, 7.502], [8.141, 2.042, 5.617], [8.089, 0.005, 11.137], [7.664, 2.627, 9.43], [10.099, 6.268, 11.138], [1.902, 5.836, 10.352], [8.594, 9.156, 16.6], [8.178, 8.204, 5.881], [6.583, 0.189, 10.55], [1.36, 10.481, 8.086], [1.685, 6.778, 5.687], [0.822, 1.274, 10.449], [6.313, 9.451, 9.518], [1.909, 9.397, 14.299], [8.206, 0.493, 6.171], [6.148, 6.028, 7.618], [7.846, 3.641, 12.126], [6.993, 0.261, 7.266], [0.87, 4.53, 12.546], [3.135, 9.531, 13.24], [1.627, 2.932, 8.215], [8.802, 3.104, 6.694], [9.982, 9.304, 9.669], [5.395, 8.51, 7.199], [6.852, 3.969, 9.12], [8.471, 2.899, 10.823], [4.166, 6.892, 10.252], [9.749, 0.4, 6.685], [2.838, 5.842, 6.341], [1.366, 2.738, 9.836], [8.537, 6.405, 10.822], [5.829, 7.111, 12.301], [6.639, 9.308, 7.934], [1.596, 1.596, 5.995], [0.676, 5.07, 11.032], [2.412, 4.269, 6.055], [3.364, 8.088, 12.52], [6.564, 1.495, 9.626], [9.667, 7.594, 5.692], [8.064, 9.692, 5.176], [2.754, 6.846, 9.437], [0.899, 9.18, 8.936], [7.376, 5.182, 8.186], [8.205, 6.123, 9.27], [7.793, 5.318, 11.849], [2.565, 3.133, 10.841], [4.544, 6.576, 22.012], [4.214, 8.325, 23.823], [3.065, 10.076, 23.398], [7.023, 4.826, 23.777], [8.652, 1.854, 19.249], [9.467, 8.329, 23.821], [7.065, 10.079, 21.818], [0.891, 3.038, 17.883], [0.402, 1.326, 22.291], [8.17, 8.34, 19.914], [5.658, 4.825, 22.299], [6.374, 1.39, 14.217], [3.068, 3.075, 23.395], [1.77, 4.831, 23.773], [2.579, 8.123, 18.738], [7.071, 6.57, 21.816], [10.352, 4.782, 15.569], [7.71, 10.251, 19.677], [4.541, 3.076, 22.004], [4.54, 10.078, 22.013], [9.793, 6.579, 22.008], [1.769, 1.326, 23.764], [9.466, 4.831, 23.824], [4.587, 8.471, 18.411], [5.741, 6.494, 18.061], [8.321, 6.576, 23.401], [5.656, 1.328, 22.302], [9.464, 1.322, 23.819], [8.32, 3.077, 23.406], [3.747, 7.252, 16.63], [1.816, 3.08, 21.811], [1.772, 9.967, 19.642], [4.631, 4.446, 18.619], [7.072, 3.076, 21.819], [8.37, 7.644, 17.163], [9.792, 3.08, 22.015], [0.864, 1.346, 20.062], [0.004, 3.173, 14.398], [9.786, 10.076, 22.002], [7.025, 8.326, 23.769], [1.742, 3.24, 19.636], [1.816, 10.073, 21.81], [1.82, 6.575, 21.811], [1.242, 6.57, 19.489], [6.918, 6.42, 13.82], [4.21, 1.33, 23.823], [2.854, 3.761, 12.777], [3.068, 6.575, 23.399], [3.668, 2.669, 19.019], [5.034, 1.146, 18.458], [7.152, 6.675, 19.706], [0.295, 6.261, 17.808], [0.56, 4.782, 20.232], [6.172, 1.343, 20.15], [0.407, 4.83, 22.296], [5.753, 4.883, 20.225], [1.773, 8.328, 23.768], [7.269, 9.727, 15.795], [0.562, 8.387, 20.195], [8.32, 10.075, 23.4], [7.022, 1.33, 23.778], [10.138, 1.458, 17.763], [3.72, 10.305, 19.336], [4.213, 4.822, 23.818], [0.406, 8.33, 22.293], [5.654, 8.327, 22.299], [8.205, 4.837, 19.666], [6.274, 3.167, 18.278], [8.0, 4.912, 16.764], [9.935, 9.205, 15.673], [8.787, 6.762, 14.527], [9.495, 2.142, 15.972], [2.065, 8.852, 16.383], [4.292, 9.846, 16.813], [5.957, 7.485, 15.139], [7.433, 3.25, 19.784], [5.209, 6.246, 16.239], [1.111, 10.487, 17.782], [7.114, 3.083, 15.742], [2.004, 3.635, 14.669], [5.522, 7.974, 20.153], [4.243, 4.644, 16.656], [4.454, 10.008, 14.055], [8.847, 10.215, 17.87], [0.071, 8.025, 13.993], [6.212, 9.89, 18.482], [2.739, 5.158, 18.967], [5.677, 1.489, 16.56], [6.345, 3.08, 12.24], [1.3, 7.044, 15.389], [1.888, 5.18, 16.362], [5.622, 10.447, 15.466], [6.148, 4.914, 14.809], [9.236, 6.06, 16.431]]}, "structure_after_r2SCAN": {"cell_angstrom": [10.5, 10.5, 29.0], "elements": "O Si Si O O Si Si O O Si O O O O O O Si Si O O O O O Si O O O O O Si O O Si Si Si O O O O O Si O Si O O Si O Si O O O O O O Si Si Si O Si O Si O O O O O Si Si Si O O O O O Hf O O O O O Hf O Hf O Hf O O O O Hf O O O O O Hf O Hf Hf O Hf O O Hf Hf O O O O Hf O O Hf O O Hf Hf O Hf Hf O Hf Hf O O O Hf O O O O Hf O Hf O O Hf Hf O O O O O O Dy O O Ti Ti O Dy O O O O O Dy O O O O O Dy Ti O Ti", "tags": "1000100101101101111100110000111110100111001011001001100111001011001001112222122121212212112222211222212112121122122112121111112121122112221111111111111111111111111111", "positions_angstrom": [[0.182, 3.901, 10.009], [0.858, 0.258, 6.563], [0.683, 7.931, 6.215], [0.767, 7.976, 7.845], [8.586, 3.459, 13.461], [5.648, 7.048, 6.47], [1.409, 3.101, 6.628], [3.811, 5.467, 12.506], [6.904, 7.275, 5.417], [0.994, 0.622, 11.89], [10.399, 9.778, 12.059], [8.52, 2.298, 8.091], [4.095, 2.27, 13.109], [5.534, 0.509, 11.675], [2.857, 6.079, 7.935], [2.488, 0.006, 11.945], [4.31, 6.864, 11.81], [5.552, 1.751, 12.757], [8.411, 7.965, 11.342], [2.128, 8.394, 9.7], [10.346, 3.455, 6.37], [1.143, 9.414, 5.681], [0.637, 1.672, 13.026], [9.184, 9.389, 11.018], [4.306, 6.373, 5.814], [8.108, 4.556, 6.869], [7.948, 8.412, 7.502], [8.141, 2.042, 5.617], [8.057, 0.008, 11.11], [7.651, 2.617, 9.41], [10.096, 6.28, 11.168], [1.88, 5.852, 10.336], [8.625, 9.084, 16.413], [8.178, 8.204, 5.881], [6.557, 0.19, 10.5], [1.36, 10.481, 8.086], [1.685, 6.778, 5.687], [0.776, 1.282, 10.39], [6.307, 9.426, 9.508], [1.89, 9.384, 14.121], [8.206, 0.493, 6.171], [6.148, 6.028, 7.618], [7.821, 3.625, 12.055], [6.993, 0.261, 7.266], [0.865, 4.51, 12.503], [3.136, 9.513, 13.092], [1.627, 2.932, 8.215], [8.802, 3.104, 6.694], [9.948, 9.314, 9.61], [5.395, 8.51, 7.199], [6.852, 3.969, 9.12], [8.482, 2.86, 10.789], [4.171, 6.858, 10.17], [9.749, 0.4, 6.685], [2.838, 5.842, 6.341], [1.338, 2.74, 9.814], [8.544, 6.41, 10.784], [5.86, 7.114, 12.135], [6.639, 9.308, 7.934], [1.596, 1.596, 5.995], [0.665, 5.071, 11.007], [2.412, 4.269, 6.055], [3.371, 8.059, 12.402], [6.55, 1.487, 9.571], [9.667, 7.594, 5.692], [8.064, 9.692, 5.176], [2.738, 6.848, 9.414], [0.899, 9.18, 8.936], [7.376, 5.182, 8.186], [8.25, 6.122, 9.23], [7.787, 5.297, 11.763], [2.546, 3.128, 10.805], [4.501, 6.62, 21.69], [4.171, 8.37, 23.501], [3.022, 10.12, 23.075], [6.98, 4.87, 23.454], [8.603, 1.867, 19.002], [9.424, 8.373, 23.498], [7.023, 10.124, 21.495], [0.886, 3.063, 17.589], [0.359, 1.37, 21.968], [8.157, 8.385, 19.683], [5.616, 4.87, 21.976], [6.442, 1.344, 14.04], [3.026, 3.12, 23.072], [1.728, 4.876, 23.451], [2.573, 8.146, 18.495], [7.028, 6.614, 21.493], [10.356, 4.775, 15.404], [7.67, 10.273, 19.401], [4.499, 3.12, 21.682], [4.497, 10.123, 21.69], [9.75, 6.624, 21.685], [1.726, 1.37, 23.441], [9.423, 4.876, 23.501], [4.557, 8.474, 18.099], [5.698, 6.498, 17.759], [8.279, 6.621, 23.078], [5.614, 1.372, 21.98], [9.421, 1.366, 23.496], [8.277, 3.121, 23.083], [3.649, 7.219, 16.386], [1.773, 3.124, 21.488], [1.752, 9.994, 19.344], [4.626, 4.45, 18.316], [7.029, 3.121, 21.497], [8.301, 7.603, 17.034], [9.749, 3.124, 21.693], [0.806, 1.387, 19.733], [-0.007, 3.148, 14.292], [9.743, 10.12, 21.68], [6.982, 8.37, 23.447], [1.736, 3.287, 19.327], [1.773, 10.118, 21.488], [1.778, 6.62, 21.488], [1.254, 6.617, 19.224], [6.93, 6.446, 13.676], [4.168, 1.375, 23.501], [2.868, 3.75, 12.725], [3.025, 6.619, 23.076], [3.648, 2.691, 18.722], [4.981, 1.144, 18.183], [7.148, 6.737, 19.373], [0.343, 6.388, 17.51], [0.54, 4.824, 19.908], [6.114, 1.386, 19.846], [0.364, 4.874, 21.974], [5.737, 4.918, 19.908], [1.73, 8.372, 23.445], [7.35, 9.671, 15.555], [0.528, 8.427, 19.881], [8.277, 10.12, 23.077], [6.979, 1.375, 23.456], [10.13, 1.462, 17.592], [3.69, 10.324, 19.044], [4.17, 4.866, 23.496], [0.363, 8.374, 21.97], [5.611, 8.372, 21.976], [8.189, 4.879, 19.394], [6.272, 3.21, 17.952], [8.042, 4.887, 16.588], [10.008, 8.981, 15.539], [8.799, 6.742, 14.359], [9.44, 2.128, 15.811], [1.905, 8.751, 16.169], [4.279, 9.809, 16.539], [5.916, 7.519, 14.937], [7.4, 3.307, 19.489], [5.123, 6.248, 15.97], [1.082, 10.491, 17.508], [7.133, 3.063, 15.579], [2.001, 3.578, 14.573], [5.513, 8.004, 19.839], [4.218, 4.615, 16.364], [4.47, 10.002, 13.862], [8.871, 10.191, 17.639], [0.103, 7.893, 13.712], [6.192, 9.902, 18.197], [2.728, 5.177, 18.658], [5.679, 1.444, 16.317], [6.312, 3.082, 12.127], [1.372, 6.931, 15.012], [1.901, 5.165, 16.17], [5.664, 10.389, 15.259], [6.17, 4.934, 14.626], [9.241, 6.056, 16.232]]}, "notes_on_the_results": {"known_limit": "Where our DFT code holds a lanthanide's 4f shell in the core, it uses pslibrary's PAW files with an added f projector. That projector was set by agreement with VASP, so a repeat in VASP isn't wholly independent. "}, "run_times": ["melt and quench of 2 cells with the learned potential PET-MAD, 64 runs (166 atoms): 2,446 to 5,198 s each on 4 vCPUs (AMD EPYC, Intel Xeon).", "r²SCAN relaxation in our DFT code, 127 runs (166 atoms): 114 to 1,018 s each on 16 vCPUs (AMD EPYC, Intel Xeon).", "HSE06 single point in our DFT code, 4 runs (166 atoms): 541 to 1,932 s each on 16 vCPUs (AMD EPYC, Intel Xeon)."]}